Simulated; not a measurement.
{"formula": "SrBiF5", "space_group": "Pbcm", "property": "effective masses", "method": {"name": "r²SCAN without spin–orbit coupling or phonons, as the bare bands' conductivity masses, averaged over each edge's carriers at 300 K", "program": "The DFT code and BoltzTraP2 26.3.1"}, "notes": ["A carrier's mass is the harmonic mean over directions.", "The distance to the next band is the least at one k-point, among the states within 0.1 eV of the edge.", "Spin–orbit coupling on its heavy atoms can change the masses markedly.", "Coordinates of k are in the reciprocal axes of the conventional cell.", "The remaining notes are on the crystal's structure and ground state.", "Without spin–orbit coupling, the gap in r²SCAN of a compound of Pb, Bi or Po can be far wider than the real one, as it is in PbTe and Bi₂Te₃.", "With spin–orbit coupling a gap in r²SCAN is usually too narrow, so it needn't be nearer the real one than the gap without."], "caution": "Some of these results are doubtful; see the notes after them.", "structure": {"cell": {"a": 4.231, "b": 8.531, "c": 11.968}, "sites": [["Sr", "4c", 0.0194, 0.25, 0], ["Bi", "4d", 0.3783, 0.5637, 0.25], ["F", "4d", -0.0007, 0.722, 0.25], ["F", "8e", 0.0518, 0.0053, 0.6111], ["F", "8e", 0.4852, 0.7351, 0.1142]], "relaxed_in": "r²SCAN", "starting_structure": "a guess, made by putting other elements into another crystal's structure, and relaxing or resizing it with learned potentials"}, "values": {"electron_mass_mₑ": 0.88, "electron_masses_by_direction_mₑ": {"along b": 0.68, "along a": 0.9, "along c": 1.2}, "electron_density_of_states_mass_mₑ": 0.89, "effective_density_of_conduction_states_at_300_K_per_cm3": 2.1e+19, "conduction_bottom_at": "Γ", "distance_to_the_next_conduction_band_eV": 0.1, "hole_mass_mₑ": 7.2, "hole_masses_by_direction_mₑ": {"along c": 3.4, "along b": 13, "along a": 21}, "hole_density_of_states_mass_mₑ": 14, "effective_density_of_valence_states_at_300_K_per_cm3": 1.3e+21, "valence_top_at": "zone-boundary point k = (0.5, 0, 0)", "distance_to_the_next_valence_band_eV": 0.0}, "ground_state": {"method": "r²SCAN", "program": "dft", "energy_above_hull_meV_per_atom": 34, "magnetic_order": "none"}, "notes_on_the_results": {"notes": ["A check of the slopes at some points suggests that the interpolation makes the holes about 9% too heavy."], "on_the_method": {"known_error": "We have no test on bands as narrow as its holes', whose masses depend strongly on the functional, and whose real carriers often hop as small polarons."}}, "run_times": {"this_property": ["r²SCAN single point with band energies, 6 runs (28 atoms, 30 k-points): from 17 s (bands at 30 k-points) to 2.7 min (bands at 320 k-points) on 16 vCPUs, summing to 5.5 min.", "r²SCAN single point with band energies (28 atoms, 30 k-points, bands at 1 k-point): 31 s on 4 vCPUs (Intel Xeon).", "BoltzTraP2, band interpolation and Boltzmann transport (28 atoms, 7 bands, 607 irreducible k-points): 11 s on 4 vCPUs (AMD EPYC).", "Together these used 90 vCPU-minutes."]}}